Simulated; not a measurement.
{"material": "Ti on CdS(0001)", "family": "semiconductors under one contact", "design": {"semiconductor": "CdS", "face": "(0001)", "contact": "Ti"}, "name": "Ti on CdS(0001)", "semiconductor": "CdS", "semiconductor_face": "(0001)", "contact": "Ti", "contact_structure": "hcp", "contact_space_group": "P6_3/mmc", "spin": "none, so any magnetic order is left out", "terminating_element": null, "segregated_element": null, "method": "Periodic cells of alternating semiconductor and contact, each with two interfaces and its own orientation of the contact, which takes the strain. The learned potential PET-MAD chose each cell's endings and arrangement. Our DFT code then relaxed all but the semiconductor's middle in r²SCAN (PAW, 480 eV). A barrier joins r²SCAN's Fermi level to the bulk's HSE06 band edges through the electrostatic potential in that middle, with spin–orbit coupling in the valence edge. It is the named face's, and the interface energy is the mean of that face's and the opposite one's. The interface energy is against the bulk semiconductor and the strained contact, whose strain energy is the learned potential's, at the chemical potentials given, which are in the middle of any range that is left free, and against the pure element for any added atoms. That with no reservoir has each cell at the potentials that favour it least, of those that the two crystals allow. A relaxation has settled once its forces are under 0.12 eV/Å and the next step promises under 0.03 eV, or once they are under 0.35 eV/Å and two steps have gained under 0.03 eV.", "check_against_measurements": {"summary": "The calculated electron barriers were compared with 84 published values, for cleanly laid metals and a few silicides on 16 semiconductors, and their difference between two semiconductors under one contact was 0.42 eV off (root mean square), or 0.38 eV without two partly finished cases. Diamond, SiC, GaN and ZnO were then set aside, as their barriers had been 0.6 to 1.2 eV off in separate checks of changing the contact, and on the other eleven it was 0.30 eV off, against 0.58 eV for predicting none, with barriers that were 0.16 eV too low on average, and nearly 0.4 eV on ZnS, ZnTe and CdTe. The difference between two contacts on one III–V crystal was worse than predicting none, and so was that between two nitrides or other such compounds on Si or Ge. On Ge, counting a later comparison, six of the seven contacts that were calculated under 0.35 eV measure 0.49 to 0.60. The ordered alloys, InAs, GaSb, AlSb, AlP, BP, BAs, BeTe, CdSe, the polar faces of CdS, compound contacts on any of these but Si and Ge, hole barriers, interface energies and the effect of changing the face are unchecked.", "properties": {"electron barrier": {"bar": "missed, with an error in a change of 0.42 eV, against a bar of 0.40 and 1.50 for predicting no change, once two partly finished cases are counted", "least_change_taken_as_resolved": "0.45 eV"}}, "failed": {"a barrier's change between two contacts on one III–V crystal": "an error in a change of 0.22 eV, against a bar of 0.40 and 0.17 for predicting no change", "a barrier's change between two nitrides or other such compounds on Si or Ge": "an error in a change of 0.36 eV, against a bar of 0.40 and 0.26 for predicting no change"}}, "notes": ["on this polar face the barrier is rough, as the potential's slope in the semiconductor's middle is followed in a straight line to the face", "every interface is clean and at 0 K; the search lets the outer 3 to 4 Å of each crystal mix, which for a reactive metal can take up most or all of the contact, as that may be only 11 Å thick", "the search is short and can miss the lowest arrangement, and the barriers have no image lowering or band bending", "the k-mesh is shifted to leave out the zone's centre, so states at a band's very edge aren't sampled; a negative barrier means that the Fermi level lies in the band, and its size is rough", "VASP supplied the band edges' small steps from the k-mesh to the true extrema, and the spin–orbit shift", "the search could add or remove outer atoms, so the element that meets the contact needn't be the one that usually ends this face"], "caution": "Some of these results are doubtful; see the notes after them.", "electron_barrier_eV": -0.37, "hole_barrier_eV": 2.54, "hse06_band_gap_eV": 2.16, "interface_energy_J_per_m2": -1.85, "interface_energy_with_no_reservoir_J_per_m2": -1.1, "values_are": "means over the cells", "cells_without_a_result": 0, "barrier_standard_error_eV": 0.3, "barrier_standard_error_is": "from these cells' scatter", "chemical_potentials_against_the_elements_eV": {"Cd": -0.81, "S": -0.81, "Ti": 0.0}, "cells": [{"contact_face": "(0001)", "contact_strains_percent": [-7.0, -7.0], "area_angstrom2": 45.2, "formula": "Cd21S27Ti44", "electron_barrier_eV": -0.61, "hole_barrier_eV": 2.78, "interface_energy_J_per_m2": -2.27, "rough_electron_barrier_at_the_opposite_face_eV": 0.31, "depth_of_the_deepest_atom_whose_bonding_differs_from_the_bulks_angstrom": 6.8, "k_mesh": [4, 4, 1], "largest_force_eV_per_angstrom": 0.111, "relaxation_settled": true, "thickest_mixed_layer_angstrom": 2.0, "contact_atoms": 44, "contact_atoms_over_3.6_angstrom_from_the_semiconductors": 22, "structure_from_the_learned_potential": {"lattice_angstrom": [[0.0, 7.223, 0.0], [-6.256, -3.612, 0.0], [-2.256, -6.056, 41.936]], "species": ["Ti", "Ti", "Ti", "Ti", "Ti", "Ti", "Ti", "S", "S", "S", "Ti", "Ti", "Ti", "Ti", "Ti", "S", "Cd", "Cd", "Cd", "S", "S", "S", "Cd", "Cd", "Cd", "S", "S", "S", "Cd", "Cd", "Cd", "S", "S", "S", "Cd", "Cd", "Cd", "S", "S", "S", "Cd", "Cd", "Cd", "S", "S", "S", "Cd", "Cd", "Cd", "S", "S", "Cd", "Cd", "S", "Cd", "S", "S", "Ti", "Ti", "S", "Ti", "S", "Ti", "S", "Ti", "Ti", "Ti", "Ti", "Ti", "Ti", "Ti", "Ti", "Ti", "Ti", "Ti", "Ti", "Ti", "Ti", "Ti", "Ti", "Ti", "Ti", "Ti", "Ti", "Ti", "Ti", "Ti", "Ti", "Ti", "Ti", "Ti", "Ti"], "cartesian_positions_angstrom": [[-1.12, 4.147, -16.194], [-2.195, -0.612, -16.788], [-4.756, -0.131, -17.23], [-0.581, 1.566, -16.689], [-3.128, 2.065, -16.457], [-5.69, 2.524, -16.714], [-4.072, 4.687, -15.859], [-2.196, 5.485, -14.418], [-5.845, -1.044, -14.689], [-4.544, 2.688, -14.446], [-3.677, 0.256, -14.36], [-2.11, 2.96, -13.974], [-0.551, 0.206, -14.251], [0.008, 4.761, -13.626], [-4.262, -2.366, -13.223], [-2.12, 1.026, -12.548], [-4.727, 0.126, -11.42], [-2.265, 3.908, -11.29], [-6.085, 3.002, -11.399], [-4.156, 0.013, -8.939], [-2.07, 3.615, -8.8], [-0.003, 7.229, -8.924], [-6.209, -1.204, -8.043], [-2.078, 6.047, -8.036], [-4.195, 2.406, -8.033], [-6.256, -1.204, -5.5], [-2.085, 6.019, -5.5], [-4.17, 2.408, -5.5], [-4.17, 0.0, -4.666], [0.0, 0.0, -4.666], [-2.085, 3.612, -4.666], [-4.17, 0.0, -2.112], [0.0, 0.0, -2.112], [-2.085, 3.612, -2.112], [-6.256, -1.204, -1.277], [-2.085, 6.019, -1.277], [-4.17, 2.408, -1.277], [-6.256, -1.204, 1.277], [-2.085, 6.019, 1.277], [-4.17, 2.408, 1.277], [-4.17, 0.0, 2.112], [0.0, 0.0, 2.112], [-2.085, 3.612, 2.112], [-4.17, 0.0, 4.666], [0.0, 0.0, 4.666], [-2.085, 3.612, 4.666], [-6.256, -1.204, 5.5], [-2.085, 6.019, 5.5], [-4.17, 2.408, 5.5], [-4.306, 2.362, 8.015], [-6.066, -1.044, 8.016], [-2.093, 3.545, 8.304], [-6.142, -3.383, 8.982], [-2.024, 5.999, 9.107], [-4.342, 0.188, 9.744], [-2.434, 2.712, 10.748], [-5.867, -2.406, 11.416], [-2.177, 4.965, 11.423], [-3.9, 1.766, 12.381], [-2.206, -0.053, 12.575], [-4.455, -0.965, 12.687], [-6.225, 1.068, 12.53], [-1.218, 2.474, 12.819], [-3.611, 4.051, 13.334], [-6.012, 3.518, 13.512], [-1.704, 5.086, 14.33], [-2.556, 0.325, 14.877], [-5.333, 0.759, 14.809], [-3.481, 2.729, 15.294], [-4.388, -1.941, 15.44], [-0.734, 2.203, 15.569], [-4.628, -2.374, 18.194], [0.562, 3.841, 17.407], [-1.176, 1.689, 18.201], [-2.945, -0.37, 17.451], [-0.054, -0.557, 16.43], [-2.022, -2.841, 16.978], [-3.822, 2.231, 17.961], [-4.017, -2.425, 20.906], [-4.679, 0.099, 19.716], [-0.255, 1.698, 20.69], [-2.073, -0.426, 20.088], [-5.826, -4.531, 19.555], [-1.356, 4.113, 19.733], [-3.038, 2.162, 20.646], [-4.904, -1.978, 23.568], [0.498, 3.966, 22.184], [-1.268, 2.024, 23.297], [-3.057, -0.043, 22.696], [-0.418, -0.619, 22.356], [-2.239, -2.808, 22.498], [-4.246, 2.522, 23.003]]}, "structure_relaxed_in_r2scan": {"lattice_angstrom": [[0.0, 7.223, 0.0], [-6.256, -3.612, 0.0], [-1.856, -5.646, 41.947]], "species": ["Ti", "Ti", "Ti", "Ti", "Ti", "Ti", "Ti", "S", "S", "S", "Ti", "Ti", "Ti", "Ti", "Ti", "S", "Cd", "Cd", "Cd", "S", "S", "S", "Cd", "Cd", "Cd", "S", "S", "S", "Cd", "Cd", "Cd", "S", "S", "S", "Cd", "Cd", "Cd", "S", "S", "S", "Cd", "Cd", "Cd", "S", "S", "S", "Cd", "Cd", "Cd", "S", "S", "Cd", "Cd", "S", "Cd", "S", "S", "Ti", "Ti", "S", "Ti", "S", "Ti", "S", "Ti", "Ti", "Ti", "Ti", "Ti", "Ti", "Ti", "Ti", "Ti", "Ti", "Ti", "Ti", "Ti", "Ti", "Ti", "Ti", "Ti", "Ti", "Ti", "Ti", "Ti", "Ti", "Ti", "Ti", "Ti", "Ti", "Ti", "Ti"], "cartesian_positions_angstrom": [[-1.148, 4.237, -16.407], [-2.107, -0.503, -16.634], [-4.651, -0.157, -17.399], [-0.458, 1.643, -16.796], [-3.033, 2.139, -16.366], [-5.556, 2.542, -16.809], [-4.028, 4.729, -15.739], [-2.162, 5.527, -14.404], [-5.817, -1.008, -14.676], [-4.527, 2.716, -14.416], [-3.678, 0.302, -14.3], [-2.045, 2.964, -14.008], [-0.496, 0.29, -14.263], [0.011, 4.805, -13.654], [-4.207, -2.36, -13.181], [-2.076, 1.07, -12.54], [-4.707, 0.16, -11.448], [-2.032, 3.892, -11.326], [-6.04, 3.164, -11.435], [-4.161, 0.019, -8.931], [-2.066, 3.603, -8.811], [-0.008, 7.223, -8.903], [-6.207, -1.21, -8.063], [-2.087, 6.036, -8.063], [-4.193, 2.407, -8.058], [-6.256, -1.204, -5.5], [-2.085, 6.019, -5.5], [-4.17, 2.408, -5.5], [-4.17, 0.0, -4.666], [0.0, 0.0, -4.666], [-2.085, 3.612, -4.666], [-4.17, 0.0, -2.112], [0.0, 0.0, -2.112], [-2.085, 3.612, -2.112], [-6.256, -1.204, -1.277], [-2.085, 6.019, -1.277], [-4.17, 2.408, -1.277], [-6.256, -1.204, 1.277], [-2.085, 6.019, 1.277], [-4.17, 2.408, 1.277], [-4.17, 0.0, 2.112], [0.0, 0.0, 2.112], [-2.085, 3.612, 2.112], [-4.17, 0.0, 4.666], [0.0, 0.0, 4.666], [-2.085, 3.612, 4.666], [-6.256, -1.204, 5.5], [-2.085, 6.019, 5.5], [-4.17, 2.408, 5.5], [-4.288, 2.314, 7.975], [-6.018, -1.079, 7.978], [-2.046, 3.442, 8.308], [-6.094, -3.413, 8.974], [-1.995, 6.009, 8.796], [-4.274, 0.145, 9.749], [-2.688, 2.974, 10.739], [-6.041, -2.242, 11.354], [-2.157, 5.226, 11.257], [-3.971, 1.798, 12.356], [-2.261, 0.036, 12.638], [-4.518, -0.892, 12.595], [-6.29, 1.179, 12.433], [-1.358, 2.66, 12.747], [-3.709, 4.158, 13.239], [-6.103, 3.667, 13.497], [-1.795, 5.217, 14.188], [-2.624, 0.407, 14.947], [-5.45, 0.945, 14.733], [-3.537, 2.837, 15.187], [-4.381, -1.858, 15.389], [-0.707, 2.246, 15.415], [-4.487, -2.374, 18.242], [0.66, 3.754, 17.282], [-1.283, 1.959, 18.065], [-2.748, -0.394, 17.66], [-0.031, -0.43, 16.327], [-1.957, -2.772, 16.794], [-3.948, 2.226, 17.769], [-4.144, -1.998, 21.077], [-4.69, 0.279, 19.585], [-0.268, 2.044, 20.398], [-2.075, -0.043, 20.359], [-5.9, -4.291, 19.498], [-1.535, 4.535, 19.6], [-3.204, 2.551, 20.516], [-5.177, -1.341, 23.704], [0.431, 4.499, 21.808], [-1.531, 2.297, 22.828], [-3.132, 0.251, 22.816], [-0.336, -0.11, 22.397], [-2.292, -2.367, 22.659], [-4.233, 2.937, 23.113]]}}, {"contact_face": "(0001)", "contact_strains_percent": [4.3, 4.3], "area_angstrom2": 105.4, "formula": "Cd49S59Ti69", "electron_barrier_eV": -0.73, "hole_barrier_eV": 2.89, "interface_energy_J_per_m2": -1.57, "rough_electron_barrier_at_the_opposite_face_eV": 0.46, "depth_of_the_deepest_atom_whose_bonding_differs_from_the_bulks_angstrom": 4.2, "k_mesh": [4, 4, 1], "largest_force_eV_per_angstrom": 0.161, "relaxation_settled": true, "thickest_mixed_layer_angstrom": 1.2, "contact_atoms": 69, "contact_atoms_over_3.6_angstrom_from_the_semiconductors": 27, "structure_from_the_learned_potential": {"lattice_angstrom": [[-2.085, 10.835, 0.0], [-8.341, -7.223, 0.0], [0.536, 0.121, 36.157]], "species": ["Ti", "Ti", "Ti", "Ti", "Ti", "Ti", "Ti", "Ti", "Ti", "Ti", "Ti", "Ti", "Ti", "S", "S", "S", "S", "S", "Ti", "Ti", "Ti", "Ti", "Ti", "Ti", "Ti", "Ti", "Ti", "Ti", "Ti", "S", "S", "S", "S", "Cd", "Cd", "Cd", "Cd", "Cd", "Cd", "Cd", "S", "S", "S", "S", "S", "S", "S", "Cd", "Cd", "Cd", "Cd", "Cd", "Cd", "Cd", "S", "S", "S", "S", "S", "S", "S", "Cd", "Cd", "Cd", "Cd", "Cd", "Cd", "Cd", "S", "S", "S", "S", "S", "S", "S", "Cd", "Cd", "Cd", "Cd", "Cd", "Cd", "Cd", "S", "S", "S", "S", "S", "S", "S", "Cd", "Cd", "Cd", "Cd", "Cd", "Cd", "Cd", "S", "S", "S", "S", "S", "S", "S", "Cd", "Cd", "Cd", "Cd", "Cd", "Cd", "Cd", "Cd", "S", "S", "S", "S", "S", "S", "S", "Cd", "Cd", "Cd", "Cd", "Cd", "Cd", "Ti", "Ti", "Ti", "Ti", "Ti", "S", "S", "S", "Ti", "S", "S", "S", "S", "S", "Ti", "Ti", "Ti", "Ti", "Ti", "Ti", "Ti", "Ti", "Ti", "Ti", "Ti", "Ti", "Ti", "Ti", "Ti", "Ti", "Ti", "Ti", "Ti", "Ti", "Ti", "Ti", "Ti", "Ti", "Ti", "Ti", "Ti", "Ti", "Ti", "Ti", "Ti", "Ti", "Ti", "Ti", "Ti", "Ti", "Ti", "Ti", "Ti"], "cartesian_positions_angstrom": [[-3.29, 0.6, -16.593], [-7.628, 3.193, -16.654], [-1.361, 3.179, -16.115], [-8.009, -1.571, -16.367], [-0.46, 0.287, -16.285], [-6.784, -5.026, -16.051], [-6.145, 0.658, -15.996], [-9.491, 1.267, -16.087], [-5.882, 6.14, -16.083], [-4.272, 8.64, -16.044], [-2.999, 5.842, -15.9], [-5.298, -2.417, -15.967], [-4.79, 3.318, -15.938], [-3.993, -0.756, -14.745], [-8.166, 0.023, -14.481], [-7.553, -3.184, -14.62], [-2.881, 3.762, -14.391], [-6.985, 4.423, -14.701], [-3.978, 1.562, -13.873], [-9.279, 3.775, -14.012], [-1.727, -0.319, -13.876], [-6.907, 2.13, -13.798], [-5.655, -4.396, -13.588], [-4.781, 5.122, -13.701], [-6.154, -1.078, -13.572], [-0.757, 2.331, -13.517], [-1.148, 5.34, -13.545], [-2.094, 8.162, -13.501], [-3.359, -2.828, -13.576], [-5.605, 0.884, -12.194], [-8.775, 2.269, -12.206], [-5.145, -2.637, -12.001], [-3.864, 9.021, -12.018], [-3.662, 6.359, -11.417], [-8.121, -6.411, -11.336], [-2.182, 3.712, -11.277], [-2.973, 0.708, -11.263], [-7.577, -3.437, -11.264], [-5.823, 4.136, -11.308], [-8.813, -0.511, -11.202], [-4.051, 0.009, -8.996], [-4.171, 7.136, -8.962], [-0.03, 0.042, -8.937], [-6.386, -3.6, -8.907], [-6.296, 3.62, -8.886], [-8.316, 0.007, -8.801], [-2.179, 3.611, -8.754], [-2.07, -1.29, -8.076], [-6.172, -1.208, -8.085], [-8.4, 2.446, -8.068], [-6.316, 6.054, -8.072], [-4.266, 2.343, -8.019], [-2.1, 6.042, -7.996], [-8.407, -4.817, -7.988], [-8.341, -4.816, -5.5], [-2.085, 6.019, -5.5], [-6.256, -1.204, -5.5], [-8.341, 2.408, -5.5], [-2.085, -1.204, -5.5], [-4.17, 2.408, -5.5], [-6.256, 6.019, -5.5], [-6.256, -3.612, -4.666], [-8.341, 0.0, -4.666], [-4.17, 0.0, -4.666], [-6.256, 3.612, -4.666], [0.0, 0.0, -4.666], [-2.085, 3.612, -4.666], [-4.17, 7.223, -4.666], [-6.256, -3.612, -2.112], [-8.341, 0.0, -2.112], [-4.17, 0.0, -2.112], [-6.256, 3.612, -2.112], [0.0, 0.0, -2.112], [-2.085, 3.612, -2.112], [-4.17, 7.223, -2.112], [-8.341, -4.816, -1.277], [-2.085, 6.019, -1.277], [-6.256, -1.204, -1.277], [-8.341, 2.408, -1.277], [-2.085, -1.204, -1.277], [-4.17, 2.408, -1.277], [-6.256, 6.019, -1.277], [-8.341, -4.816, 1.277], [-2.085, 6.019, 1.277], [-6.256, -1.204, 1.277], [-8.341, 2.408, 1.277], [-2.085, -1.204, 1.277], [-4.17, 2.408, 1.277], [-6.256, 6.019, 1.277], [-6.256, -3.612, 2.112], [-8.341, 0.0, 2.112], [-4.17, 0.0, 2.112], [-6.256, 3.612, 2.112], [0.0, 0.0, 2.112], [-2.085, 3.612, 2.112], [-4.17, 7.223, 2.112], [-6.256, -3.612, 4.666], [-8.341, 0.0, 4.666], [-4.17, 0.0, 4.666], [-6.256, 3.612, 4.666], [0.0, 0.0, 4.666], [-2.085, 3.612, 4.666], [-4.17, 7.223, 4.666], [-8.341, -4.816, 5.5], [-2.085, 6.019, 5.5], [-6.256, -1.204, 5.5], [-8.341, 2.408, 5.5], [-2.085, -1.204, 5.5], [-4.17, 2.408, 5.5], [-6.256, 6.019, 5.5], [-2.027, 3.603, 8.488], [-2.089, -1.229, 8.012], [-8.121, 2.501, 8.029], [-6.318, 6.123, 8.097], [-6.13, -1.248, 8.095], [-2.073, 6.054, 8.114], [-8.303, -4.96, 8.198], [-4.177, 2.354, 8.205], [-8.17, 0.081, 8.801], [-10.343, 3.292, 9.0], [-4.224, 7.247, 8.807], [-6.299, -3.611, 9.019], [-6.18, 3.788, 8.931], [-4.064, -0.132, 9.079], [-8.398, 1.76, 11.125], [-1.463, 6.486, 10.907], [-0.758, 1.97, 10.965], [-6.868, -1.224, 11.035], [-4.001, 2.417, 10.936], [-2.21, 4.082, 11.287], [-6.083, 1.08, 11.366], [-8.94, 4.126, 11.597], [-2.646, 9.812, 11.609], [-2.553, 0.57, 11.578], [-4.633, -2.026, 11.481], [-3.605, 7.404, 11.399], [-7.375, -3.545, 11.576], [-5.518, 4.334, 11.431], [-4.487, -0.044, 12.993], [-3.786, 5.242, 12.884], [-8.985, -2.369, 13.052], [-5.141, 8.076, 13.107], [-2.54, 2.518, 13.27], [-7.542, 0.172, 13.289], [-5.637, 2.644, 13.263], [-7.017, 5.168, 13.104], [-7.856, -5.247, 13.281], [-6.033, -2.702, 13.46], [-1.98, 7.687, 13.299], [-8.858, 2.84, 13.704], [-1.683, -0.238, 13.756], [-8.983, 0.967, 15.67], [-8.312, -6.662, 15.636], [-3.509, 8.438, 15.49], [-5.432, 6.196, 15.22], [-6.947, 3.575, 15.616], [-0.799, 3.254, 15.436], [-3.144, 0.835, 15.718], [-4.279, -1.789, 15.414], [-6.262, -4.73, 15.452], [-2.262, 5.768, 15.386], [-4.051, 3.592, 15.414], [-5.902, 0.741, 15.446], [-7.622, -1.554, 15.611], [-2.253, 7.599, 17.933], [-1.408, -0.612, 17.604], [-5.192, 7.932, 17.782], [-6.82, 5.449, 17.7], [-8.913, 3.02, 17.573], [-2.432, 2.694, 17.688], [-4.697, -0.408, 17.803], [-6.075, -2.845, 17.599], [-7.939, -4.999, 17.79], [-3.962, 5.173, 17.788], [-5.214, 2.365, 17.689], [-7.408, 0.51, 17.826], [-9.298, -2.189, 17.808]]}, "structure_relaxed_in_r2scan": {"lattice_angstrom": [[-2.085, 10.835, 0.0], [-8.341, -7.223, 0.0], [0.532, 0.202, 36.143]], "species": ["Ti", "Ti", "Ti", "Ti", "Ti", "Ti", "Ti", "Ti", "Ti", "Ti", "Ti", "Ti", "Ti", "S", "S", "S", "S", "S", "Ti", "Ti", "Ti", "Ti", "Ti", "Ti", "Ti", "Ti", "Ti", "Ti", "Ti", "S", "S", "S", "S", "Cd", "Cd", "Cd", "Cd", "Cd", "Cd", "Cd", "S", "S", "S", "S", "S", "S", "S", "Cd", "Cd", "Cd", "Cd", "Cd", "Cd", "Cd", "S", "S", "S", "S", "S", "S", "S", "Cd", "Cd", "Cd", "Cd", "Cd", "Cd", "Cd", "S", "S", "S", "S", "S", "S", "S", "Cd", "Cd", "Cd", "Cd", "Cd", "Cd", "Cd", "S", "S", "S", "S", "S", "S", "S", "Cd", "Cd", "Cd", "Cd", "Cd", "Cd", "Cd", "S", "S", "S", "S", "S", "S", "S", "Cd", "Cd", "Cd", "Cd", "Cd", "Cd", "Cd", "Cd", "S", "S", "S", "S", "S", "S", "S", "Cd", "Cd", "Cd", "Cd", "Cd", "Cd", "Ti", "Ti", "Ti", "Ti", "Ti", "S", "S", "S", "Ti", "S", "S", "S", "S", "S", "Ti", "Ti", "Ti", "Ti", "Ti", "Ti", "Ti", "Ti", "Ti", "Ti", "Ti", "Ti", "Ti", "Ti", "Ti", "Ti", "Ti", "Ti", "Ti", "Ti", "Ti", "Ti", "Ti", "Ti", "Ti", "Ti", "Ti", "Ti", "Ti", "Ti", "Ti", "Ti", "Ti", "Ti", "Ti", "Ti", "Ti", "Ti", "Ti"], "cartesian_positions_angstrom": [[-3.255, 0.608, -16.544], [-7.676, 3.16, -16.603], [-1.539, 2.996, -16.211], [-7.944, -1.637, -16.301], [-0.362, 0.154, -16.269], [-6.859, -4.974, -16.049], [-6.197, 0.702, -16.032], [-9.477, 1.138, -16.15], [-5.856, 6.141, -16.073], [-4.251, 8.621, -16.075], [-3.008, 5.829, -15.906], [-5.247, -2.456, -15.932], [-4.743, 3.25, -16.047], [-3.998, -0.741, -14.732], [-8.11, 0.04, -14.455], [-7.428, -3.156, -14.506], [-2.832, 3.765, -14.401], [-7.046, 4.463, -14.727], [-4.054, 1.584, -13.838], [-9.26, 3.825, -13.94], [-1.675, -0.355, -13.881], [-6.841, 2.201, -13.79], [-5.546, -4.364, -13.511], [-4.826, 4.984, -13.725], [-6.11, -1.072, -13.488], [-0.712, 2.304, -13.628], [-1.03, 5.379, -13.602], [-2.094, 8.244, -13.514], [-3.33, -2.867, -13.63], [-5.634, 0.865, -12.102], [-8.726, 2.289, -12.196], [-5.1, -2.634, -11.928], [-3.859, 9.025, -12.009], [-3.699, 6.369, -11.512], [-8.164, -6.362, -11.342], [-2.356, 3.751, -11.398], [-2.964, 0.736, -11.24], [-7.705, -3.264, -11.327], [-5.686, 3.924, -11.33], [-8.827, -0.432, -11.238], [-4.045, 0.012, -8.968], [-4.185, 7.134, -8.977], [-0.026, 0.061, -8.926], [-6.408, -3.586, -8.936], [-6.279, 3.627, -8.879], [-8.348, 0.01, -8.794], [-2.16, 3.61, -8.808], [-2.056, -1.303, -8.097], [-6.191, -1.199, -8.116], [-8.383, 2.448, -8.095], [-6.339, 6.073, -8.107], [-4.233, 2.364, -8.028], [-2.13, 6.025, -8.015], [-8.403, -4.792, -7.997], [-8.341, -4.816, -5.5], [-2.085, 6.019, -5.5], [-6.256, -1.204, -5.5], [-8.341, 2.408, -5.5], [-2.085, -1.204, -5.5], [-4.17, 2.408, -5.5], [-6.256, 6.019, -5.5], [-6.256, -3.612, -4.666], [-8.341, 0.0, -4.666], [-4.17, 0.0, -4.666], [-6.256, 3.612, -4.666], [0.0, 0.0, -4.666], [-2.085, 3.612, -4.666], [-4.17, 7.223, -4.666], [-6.256, -3.612, -2.112], [-8.341, 0.0, -2.112], [-4.17, 0.0, -2.112], [-6.256, 3.612, -2.112], [0.0, 0.0, -2.112], [-2.085, 3.612, -2.112], [-4.17, 7.223, -2.112], [-8.341, -4.816, -1.277], [-2.085, 6.019, -1.277], [-6.256, -1.204, -1.277], [-8.341, 2.408, -1.277], [-2.085, -1.204, -1.277], [-4.17, 2.408, -1.277], [-6.256, 6.019, -1.277], [-8.341, -4.816, 1.277], [-2.085, 6.019, 1.277], [-6.256, -1.204, 1.277], [-8.341, 2.408, 1.277], [-2.085, -1.204, 1.277], [-4.17, 2.408, 1.277], [-6.256, 6.019, 1.277], [-6.256, -3.612, 2.112], [-8.341, 0.0, 2.112], [-4.17, 0.0, 2.112], [-6.256, 3.612, 2.112], [0.0, 0.0, 2.112], [-2.085, 3.612, 2.112], [-4.17, 7.223, 2.112], [-6.256, -3.612, 4.666], [-8.341, 0.0, 4.666], [-4.17, 0.0, 4.666], [-6.256, 3.612, 4.666], [0.0, 0.0, 4.666], [-2.085, 3.612, 4.666], [-4.17, 7.223, 4.666], [-8.341, -4.816, 5.5], [-2.085, 6.019, 5.5], [-6.256, -1.204, 5.5], [-8.341, 2.408, 5.5], [-2.085, -1.204, 5.5], [-4.17, 2.408, 5.5], [-6.256, 6.019, 5.5], [-2.076, 3.516, 8.595], [-2.134, -1.261, 8.004], [-8.167, 2.495, 8.011], [-6.284, 6.054, 8.074], [-6.164, -1.268, 8.081], [-2.1, 5.973, 8.092], [-8.277, -4.925, 8.141], [-4.221, 2.276, 8.177], [-8.228, 0.07, 8.774], [-10.388, 3.374, 8.941], [-4.2, 7.214, 8.827], [-6.237, -3.642, 9.026], [-6.205, 3.717, 8.993], [-4.097, -0.183, 9.146], [-8.38, 1.771, 11.072], [-1.448, 6.472, 10.943], [-0.714, 1.928, 10.955], [-6.796, -1.183, 10.968], [-4.089, 2.444, 10.969], [-2.256, 4.096, 11.313], [-6.092, 1.082, 11.406], [-8.932, 4.158, 11.513], [-2.654, 9.734, 11.51], [-2.528, 0.606, 11.607], [-4.601, -2.072, 11.468], [-3.652, 7.354, 11.407], [-7.454, -3.451, 11.508], [-5.556, 4.355, 11.48], [-4.467, -0.033, 13.02], [-3.822, 5.244, 12.941], [-9.037, -2.37, 13.114], [-5.138, 8.041, 13.183], [-2.565, 2.503, 13.277], [-7.541, 0.107, 13.28], [-5.663, 2.628, 13.303], [-7.005, 5.181, 13.196], [-7.777, -5.145, 13.247], [-6.109, -2.571, 13.372], [-2.008, 7.769, 13.308], [-8.86, 2.855, 13.626], [-1.568, -0.192, 13.717], [-8.906, 1.013, 15.623], [-8.124, -6.653, 15.585], [-3.488, 8.536, 15.495], [-5.309, 6.157, 15.291], [-7.008, 3.588, 15.626], [-0.887, 3.196, 15.428], [-3.138, 0.822, 15.647], [-4.318, -1.796, 15.446], [-6.174, -4.5, 15.458], [-2.294, 5.842, 15.401], [-4.004, 3.602, 15.398], [-5.878, 0.66, 15.457], [-7.633, -1.585, 15.611], [-2.256, 7.612, 17.882], [-1.405, -0.515, 17.585], [-5.156, 7.905, 17.744], [-6.804, 5.461, 17.712], [-8.913, 2.952, 17.631], [-2.491, 2.658, 17.673], [-4.591, -0.349, 17.796], [-6.079, -2.795, 17.737], [-7.905, -5.048, 17.755], [-3.918, 5.2, 17.766], [-5.308, 2.415, 17.649], [-7.388, 0.437, 17.806], [-9.275, -2.172, 17.822]]}}, {"contact_face": "(0001)", "contact_strains_percent": [-5.3, -5.3], "area_angstrom2": 60.2, "formula": "Cd28S35Ti49", "electron_barrier_eV": 0.22, "hole_barrier_eV": 1.94, "interface_energy_J_per_m2": -1.7, "rough_electron_barrier_at_the_opposite_face_eV": -0.02, "depth_of_the_deepest_atom_whose_bonding_differs_from_the_bulks_angstrom": 4.0, "k_mesh": [4, 4, 1], "largest_force_eV_per_angstrom": 0.072, "relaxation_settled": true, "thickest_mixed_layer_angstrom": 2.5, "contact_atoms": 49, "contact_atoms_over_3.6_angstrom_from_the_semiconductors": 19, "structure_from_the_learned_potential": {"lattice_angstrom": [[8.341, 0.0, 0.0], [-4.17, 7.223, 0.0], [1.415, 1.858, 38.366]], "species": ["Ti", "Ti", "Ti", "Ti", "Ti", "Ti", "Ti", "Ti", "Ti", "S", "S", "S", "Ti", "Ti", "Ti", "Ti", "Ti", "Ti", "S", "S", "S", "Cd", "Cd", "Cd", "Cd", "S", "S", "S", "S", "Cd", "Cd", "Cd", "Cd", "S", "S", "S", "S", "Cd", "Cd", "Cd", "Cd", "S", "S", "S", "S", "Cd", "Cd", "Cd", "Cd", "S", "S", "S", "S", "Cd", "Cd", "Cd", "Cd", "S", "S", "S", "S", "Cd", "Cd", "Cd", "Cd", "S", "S", "S", "Cd", "Cd", "S", "Cd", "Cd", "S", "S", "Ti", "Ti", "Ti", "Ti", "Ti", "Ti", "Ti", "S", "S", "S", "Ti", "Ti", "Ti", "Ti", "Ti", "Ti", "Ti", "Ti", "Ti", "Ti", "Ti", "Ti", "Ti", "Ti", "Ti", "Ti", "Ti", "Ti", "Ti", "Ti", "Ti", "Ti", "Ti", "Ti", "Ti", "Ti", "Ti"], "cartesian_positions_angstrom": [[-3.191, 7.188, -16.67], [2.185, 7.167, -16.596], [2.413, 2.459, -16.463], [3.761, 0.144, -16.357], [-1.868, 4.912, -16.259], [0.808, 4.781, -16.189], [3.662, 4.933, -16.183], [5.246, 2.591, -16.058], [-0.417, 2.171, -16.024], [3.658, 7.091, -14.66], [1.228, 3.086, -14.395], [-0.631, 5.926, -14.313], [2.007, 0.699, -14.116], [3.665, 3.2, -13.891], [5.416, 0.852, -13.874], [-3.125, 5.453, -13.719], [1.938, 5.416, -13.693], [-1.041, 3.528, -13.658], [3.489, 1.422, -12.374], [6.884, 1.762, -12.124], [3.584, 4.827, -12.054], [0.721, 0.123, -11.487], [0.901, 6.875, -11.273], [0.966, 3.977, -11.22], [-2.099, 4.318, -11.176], [0.033, 0.006, -8.989], [1.979, 3.542, -8.917], [0.089, 7.182, -8.893], [6.17, 3.672, -8.776], [4.097, 2.37, -8.067], [2.171, 5.936, -8.026], [-0.1, 2.363, -8.02], [-2.07, 6.106, -8.011], [2.085, 6.019, -5.5], [4.17, 2.408, -5.5], [-2.085, 6.019, -5.5], [0.0, 2.408, -5.5], [0.0, 0.0, -4.666], [-2.085, 3.612, -4.666], [4.17, 0.0, -4.666], [2.085, 3.612, -4.666], [0.0, 0.0, -2.112], [-2.085, 3.612, -2.112], [4.17, 0.0, -2.112], [2.085, 3.612, -2.112], [2.085, 6.019, -1.277], [4.17, 2.408, -1.277], [-2.085, 6.019, -1.277], [0.0, 2.408, -1.277], [2.085, 6.019, 1.277], [4.17, 2.408, 1.277], [-2.085, 6.019, 1.277], [0.0, 2.408, 1.277], [0.0, 0.0, 2.112], [-2.085, 3.612, 2.112], [4.17, 0.0, 2.112], [2.085, 3.612, 2.112], [0.0, 0.0, 4.666], [-2.085, 3.612, 4.666], [4.17, 0.0, 4.666], [2.085, 3.612, 4.666], [2.085, 6.019, 5.5], [4.17, 2.408, 5.5], [-2.085, 6.019, 5.5], [0.0, 2.408, 5.5], [4.301, 2.349, 8.007], [2.049, 6.099, 8.015], [-0.095, 2.366, 8.028], [2.091, 3.585, 8.218], [6.278, 3.536, 9.226], [-2.133, 6.057, 8.288], [4.261, 0.049, 9.222], [8.169, 0.057, 9.224], [2.444, 3.5, 10.759], [6.17, 1.313, 11.494], [-2.145, 6.084, 10.721], [4.539, -0.329, 12.172], [-0.109, 0.129, 12.183], [2.549, 5.096, 12.476], [4.119, 2.519, 12.136], [-1.559, 3.546, 12.186], [1.113, 2.588, 12.458], [2.363, 0.58, 12.532], [0.299, 4.715, 13.173], [4.903, 4.975, 12.568], [-1.732, 5.884, 14.05], [6.352, 1.209, 14.016], [3.607, 1.184, 14.614], [0.973, 6.118, 14.994], [0.894, 1.043, 14.735], [3.769, 6.042, 14.786], [5.01, 3.592, 14.655], [-0.584, 3.428, 14.983], [2.178, 3.634, 14.799], [5.181, 1.81, 16.803], [3.652, 4.284, 17.161], [2.301, 1.984, 17.095], [6.468, -0.56, 17.29], [0.828, 4.303, 17.307], [-0.514, 1.82, 17.122], [3.6, -0.472, 17.062], [-1.945, 4.335, 17.128], [0.954, -0.521, 17.186], [3.751, 1.119, 19.433], [2.299, 3.594, 19.646], [0.926, 1.164, 19.449], [0.877, 5.86, 19.799], [-0.523, 3.566, 19.762], [6.405, 1.072, 19.496], [-1.912, 5.978, 19.69], [5.11, 3.492, 19.554], [3.714, 6.014, 19.686]]}, "structure_relaxed_in_r2scan": {"lattice_angstrom": [[8.341, 0.0, 0.0], [-4.17, 7.223, 0.0], [1.421, 1.898, 38.341]], "species": ["Ti", "Ti", "Ti", "Ti", "Ti", "Ti", "Ti", "Ti", "Ti", "S", "S", "S", "Ti", "Ti", "Ti", "Ti", "Ti", "Ti", "S", "S", "S", "Cd", "Cd", "Cd", "Cd", "S", "S", "S", "S", "Cd", "Cd", "Cd", "Cd", "S", "S", "S", "S", "Cd", "Cd", "Cd", "Cd", "S", "S", "S", "S", "Cd", "Cd", "Cd", "Cd", "S", "S", "S", "S", "Cd", "Cd", "Cd", "Cd", "S", "S", "S", "S", "Cd", "Cd", "Cd", "Cd", "S", "S", "S", "Cd", "Cd", "S", "Cd", "Cd", "S", "S", "Ti", "Ti", "Ti", "Ti", "Ti", "Ti", "Ti", "S", "S", "S", "Ti", "Ti", "Ti", "Ti", "Ti", "Ti", "Ti", "Ti", "Ti", "Ti", "Ti", "Ti", "Ti", "Ti", "Ti", "Ti", "Ti", "Ti", "Ti", "Ti", "Ti", "Ti", "Ti", "Ti", "Ti", "Ti", "Ti"], "cartesian_positions_angstrom": [[-3.173, 7.177, -16.676], [2.208, 7.14, -16.624], [2.45, 2.468, -16.52], [3.798, 0.174, -16.372], [-1.866, 4.98, -16.384], [0.852, 4.796, -16.2], [3.667, 4.923, -16.217], [5.291, 2.628, -16.031], [-0.384, 2.122, -15.995], [3.66, 7.09, -14.677], [1.245, 3.097, -14.434], [-0.638, 5.918, -14.349], [2.008, 0.682, -14.154], [3.677, 3.196, -13.925], [5.458, 0.858, -13.909], [-3.146, 5.429, -13.748], [1.896, 5.362, -13.67], [-1.103, 3.504, -13.684], [3.465, 1.421, -12.383], [6.912, 1.767, -12.115], [3.551, 4.8, -12.069], [0.728, 0.114, -11.515], [0.89, 6.846, -11.305], [0.903, 3.933, -11.27], [-2.136, 4.353, -11.206], [0.041, 0.004, -8.979], [1.973, 3.562, -8.935], [0.096, 7.192, -8.891], [6.185, 3.673, -8.781], [4.094, 2.387, -8.097], [2.17, 5.953, -8.04], [-0.086, 2.366, -8.033], [-2.056, 6.104, -8.022], [2.085, 6.019, -5.5], [4.17, 2.408, -5.5], [-2.085, 6.019, -5.5], [0.0, 2.408, -5.5], [0.0, 0.0, -4.666], [-2.085, 3.612, -4.666], [4.17, 0.0, -4.666], [2.085, 3.612, -4.666], [0.0, 0.0, -2.112], [-2.085, 3.612, -2.112], [4.17, 0.0, -2.112], [2.085, 3.612, -2.112], [2.085, 6.019, -1.277], [4.17, 2.408, -1.277], [-2.085, 6.019, -1.277], [0.0, 2.408, -1.277], [2.085, 6.019, 1.277], [4.17, 2.408, 1.277], [-2.085, 6.019, 1.277], [0.0, 2.408, 1.277], [0.0, 0.0, 2.112], [-2.085, 3.612, 2.112], [4.17, 0.0, 2.112], [2.085, 3.612, 2.112], [0.0, 0.0, 4.666], [-2.085, 3.612, 4.666], [4.17, 0.0, 4.666], [2.085, 3.612, 4.666], [2.085, 6.019, 5.5], [4.17, 2.408, 5.5], [-2.085, 6.019, 5.5], [0.0, 2.408, 5.5], [4.328, 2.323, 8.006], [2.087, 6.076, 8.0], [-0.064, 2.364, 8.009], [2.129, 3.566, 8.251], [6.321, 3.551, 9.21], [-2.158, 6.073, 8.289], [4.278, -0.015, 9.202], [8.154, 0.085, 9.289], [2.417, 3.534, 10.778], [6.115, 1.331, 11.541], [-2.138, 6.081, 10.695], [4.564, -0.313, 12.177], [-0.13, 0.135, 12.231], [2.561, 5.079, 12.567], [4.084, 2.526, 12.14], [-1.563, 3.49, 12.188], [1.135, 2.595, 12.515], [2.367, 0.574, 12.525], [0.244, 4.74, 13.181], [4.914, 4.959, 12.548], [-1.772, 5.896, 14.085], [6.275, 1.241, 14.081], [3.584, 1.19, 14.643], [0.96, 6.08, 15.038], [0.877, 1.072, 14.718], [3.731, 6.056, 14.808], [4.968, 3.603, 14.663], [-0.54, 3.427, 15.025], [2.215, 3.617, 14.823], [5.113, 1.862, 16.839], [3.635, 4.28, 17.156], [2.235, 1.967, 17.08], [6.408, -0.557, 17.322], [0.81, 4.302, 17.35], [-0.55, 1.755, 17.114], [3.562, -0.483, 17.036], [-1.992, 4.376, 17.002], [0.95, -0.525, 17.159], [3.801, 1.167, 19.394], [2.29, 3.555, 19.632], [0.989, 1.097, 19.469], [0.984, 5.802, 19.879], [-0.451, 3.602, 19.792], [6.392, 1.045, 19.508], [-1.888, 5.941, 19.668], [5.202, 3.5, 19.538], [3.732, 6.039, 19.662]]}}], "notes_on_the_results": {"notes": ["in cells 1, 2 and 3 the two interfaces together are rich in the semiconductor's anions, as the search could choose among a face's endings and add atoms; a real contact with fewer to draw on could have another barrier", "at electron barriers under 0.18 eV the Fermi level is inside r²SCAN's own conduction band, whose electrons may hold the barrier up", "in 2 of its 3 cells the two crystals have mixed, so the interface isn't abrupt: the barrier there is that of the mixed layer found, and not of the contact's own crystal and face, and the interface energy includes the heat of that reaction, as far as this thin cell and short search let it go", "the search could add or remove atoms at the chemical potentials given, as if from a reservoir, and the interface energy includes what that gained; had the two crystals been their only source, with pure elements left over, the same cells would give −1.10 J/m², or less if those elements reacted in turn", "in cell 1 the thin contact has sheared, changed its structure or lost its order, as most atoms in its middle have left its crystal's sites, and the interface energy includes what that gained", "the calculated gap is 0.2 to 0.4 eV narrower than the measured one"]}, "run_times": ["structure search with the learned potential PET-MAD, 3 runs (92 to 177 atoms): 802 to 1,521 s each on 16 vCPUs (AMD EPYC).", "r²SCAN relaxation in our DFT code, 3 runs (92 to 177 atoms): 239 to 774 s each on 16 vCPUs (AMD EPYC).", "r²SCAN single point in our DFT code (92 atoms): 493 s on 16 vCPUs (Intel Xeon).", "r²SCAN single point in our DFT code (177 atoms): 507 s on 60 vCPUs (AMD EPYC).", "r²SCAN single point in our DFT code (112 atoms): 153 s on 16 vCPUs (AMD EPYC)."]}